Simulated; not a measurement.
{"formula": "ScGaAl", "space_group": "Pnma", "property": "orbital make-up of the electronic states", "method": {"name": "r²SCAN, with Löwdin's projections of the states", "program": "our DFT code", "known_error": "In our tests on 61 crystals, our DFT code and VASP agreed within 0.05 eV on a centre and 1 point on a share nine times in ten, but another choice of orbitals often changes a share by 10 to 60% of itself, and typically moves a centre by 0.1 eV, or by 0.3 for an early metal's d and 0.7 for a metal's p."}, "notes": ["Our DFT code projects the states on free atoms' orbitals, made orthogonal by Löwdin's method, and our own script averages over energy, so counts and shares are approximate.", "A shell's centre is the mean energy of the middle 80% of its filled states, over all its element's atoms, and its marks are the means around their 10% and 90% points. Its count includes its share of the bonds, so a formally empty shell has one too.", "Energies are from the Fermi level, and states are counted down to −17 eV. A shell may have gaps between its marks, so its centre is a mean and needn't be a level. Weight in a distant band can pull a mark far out, and the centre too.", "Densities of states are of both spins, and are converged to about 5%, except beside narrow peaks and in dips. Those at the Fermi level are averaged over about 0.1 eV, so beside a steep edge they take in its tail.", "The rest of the states lies in shells that aren't named, such as most elements' outer s, or in no orbital, as between the atoms. Most metals' empty p shells aren't projected on, so their neighbours' counts and shares take in part of that weight.", "The d shell of Sc is wide enough to take in part of the neighbours' states, so its weight in the filled states and at the Fermi level can be too high."], "values": {"filled_shells": {"Sc 3d": {"electrons_per_atom": 1.9, "centre_eV": -1.65, "lower_mark_eV": -5.5, "upper_mark_eV": -0.2}, "Ga 4s": {"electrons_per_atom": 1.1, "centre_eV": -7.04, "lower_mark_eV": -9.5, "upper_mark_eV": -2.6}, "Ga 4p": {"electrons_per_atom": 2.6, "centre_eV": -3.08, "lower_mark_eV": -6.6, "upper_mark_eV": -0.9}, "Al 3p": {"electrons_per_atom": 2.2, "centre_eV": -3.72, "lower_mark_eV": -8.2, "upper_mark_eV": -0.9}}, "states_at_the_fermi_level_per_eV_per_atom": 0.63, "mean_states_per_eV_per_atom_in_ranges_from_the_fermi_level": {"−1.5 to 0 eV": 0.48, "−0.3 to 0 eV": 0.51, "0 to 0.3 eV": 0.59, "0 to 1.5 eV": 0.48}, "shares_at_the_fermi_level_percent": {"Sc 3d": 65, "Al 3p": 17, "Ga 4p": 10, "Ga 4s": 1, "the rest": 6}, "states_at_the_fermi_level_per_eV_per_atom_of_its_element": {"Sc 3d": 1.22, "Ga 4s": 0.025, "Ga 4p": 0.18, "Al 3p": 0.33}}, "structure": {"cell": {"a": 6.671, "b": 4.06, "c": 7.965}, "sites": [["Sc", "4c", 0.0163, 0.25, 0.1819], ["Ga", "4c", 0.2688, 0.25, 0.8863], ["Al", "4c", 0.1629, 0.25, 0.5692]], "relaxed_in": "r²SCAN", "starting_structure": "a calculated one from the Alexandria database"}, "ground_state": {"method": "r²SCAN", "program": "our DFT code", "energy_above_hull_meV_per_atom": 4, "magnetic_order": "none"}, "notes_on_the_results": {"notes": ["Within 1.5 eV of the Fermi level the density of states, per eV and atom and averaged over about 0.1 eV, is highest (0.70) at the upper end of that range. Within 1.5 eV of the Fermi level it is lowest (0.24) at +0.70 eV."]}, "run_times": {"this_property": ["Our DFT code, r²SCAN single point with density of states (12 atoms, 270 k-points, 1,440-point k-mesh for the density of states): 27 s on 16 vCPUs (AMD EPYC)."]}}